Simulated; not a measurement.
{"stack_from_the_bottom_up": "Mo(110) | Al3-terminated Al2La(111)", "subject": "The electrical resistance and the adhesion of a clean, sharp join of two conductors, as at the floor of a via in a chip's wiring.", "series": ["Sharp joins with Mo(110) (what changes is the other conductor, and with it the match of the lattices)", "Sharp joins with Al3-terminated Al2La(111) (what changes is the other conductor, and with it the match of the lattices)"], "method": {"structure": "Plane-wave PAW r²SCAN in our DFT code, at 0 K, with a smooth cutoff centred on 450 eV and no spin–orbit coupling. The slab has 105 atoms and 85 Å², with vacuum beyond it and a dipole correction. Its crystals share one plane lattice, at which each bulk was relaxed along the normal. Each lead's outer planes keep that bulk's spacing, and the upper ones move as one block. The rest was relaxed with 10 k-points in the plane and 0.2 eV of Gaussian smearing, without spin.", "search": "The learned potentials PET-MAD-XS and PET-MAD proposed forms, in 360 relaxations and short anneals. Those varied each crystal's translation and twin, and the number of each lead's atoms at its face (by whole formula units), which come from or go to its bulk. 2 of 2 independent searches ended within 0.01 J/m² of PET-MAD's lowest. r²SCAN relaxed 2 forms, and the lowest that kept both leads' crystals whole is given. The faces, their terminations and orientation, and the repeat were chosen, and not searched. The interfaces were kept sharp, so mixing and reaction weren't tried.", "resistance": "Landauer transmission at zero bias between two semi-infinite perfect crystals, from plane-wave PAW DFT in our DFT code, in r²SCAN, PBEsol and LAK (the meta-GGA of Lebeda, Aschebrock and Kümmel), all on one structure. The junction's potential comes from a slab of 210 atoms, with about 15 Å or more of each crystal, k-points that span 38 Å or more, a Gaussian smearing of 0.1 eV and no search for lower electronic states. Each crystal's potential comes from a bulk run of its own. The plane waves fade out smoothly around 450 eV in r²SCAN, 300 eV in PBEsol and 570 eV in LAK. The conductance per area, G, is averaged over the electrons' energies at 300 K, with the atoms at rest, and is summed over 56 inequivalent k-points in r²SCAN, on a fixed mesh of 18×6. With G₁ and G₂ the perfect crystals' ballistic conductances, the specific resistance is 1/G − (1/G₁ + 1/G₂)/2, a formula that takes the arriving electrons' directions to be randomised. 1 fΩ m² is 10⁻¹⁵ Ω m².", "adhesion": "The work of adhesion parts two materials. A bare lead is left with a perfect, pure face, for which any atoms come from or go to its bulk. Each half keeps the stack's plane lattice, and was shaken and relaxed by r²SCAN, with no search for reconstructions. The energies are single points with 22 k-points and 0.15 eV of smearing, extrapolated to none, each with a search for lower electronic states, which tries other magnetic orders in r²SCAN only. PBEsol and RPBE use r²SCAN's structures, scaled evenly to their own mean volume of the two leads."}, "checks_and_errors": {"resistance": "This method missed its lab check. On sharp joins of 27 pairs of elemental metals, the main method differed from the resistances measured in cold, mostly sputtered multilayers by a factor of 1.8 on average, with 16 too high, and several off by over threefold. A magnet counted by a quarter of the sum of its two spins' resistances. Without the 4 pairs that mix most in those samples the mean factor was 1.6. Where two pairs' measurements differ by over 75%, it ordered them rightly 83% of the time. Through a layer of h-BN it was many orders of magnitude under the one measurement, whose transferred sheet may not have been in clean contact. We found no usable measurement for a conducting liner, a residue or a compound's join. As a second code, SIESTA with TBtrans repeated 88 of our smaller junctions in PBEsol, on the same structures and by the same formula. Of those, 53 had a liner or residue, and 81 were drawn at random. It gave no result on 2 more. It hadn't finished 2 more. Our DFT code's whole resistance differed from SIESTA's by a median 1.9%, and by at most 17%.", "adhesion": "Works of adhesion missed our lab check, on 12 similar pairs, nearly all with Cu. Clean cells at 0 K differed from the measurements, most of which were made hot, by 99% of their size on average (10 too high).", "our_tests_of_these_stacks": "In 12 stacks, longer leads with refined k-points moved the resistance by under 4%, but by 9% through graphene. In eight, denser k-points moved the work by under 1%. Relaxing 4 Å more of each lead moved the work by up to 3%, and the resistance by up to 4% in six joins and by 5, 9 and 21% through three crystalline films. In 12 joins drawn at random, a search of twice the effort from another seed found a form over 0.01 J/m² lower once, by 0.02 J/m². Another orientation can change both values far more. ", "limits": "A real join is often rough, mixed or contaminated. A small repeat has no widely spaced misfit dislocations, and fixes the crystals' orientation and strain."}, "layers_in_r²SCAN": {"lower Mo": {"crystal": "bcc", "surface_cells": 12, "principal_strains_in_the_plane_percent": [2.7, -1.6], "strain_along_the_normal_percent": -0.6}, "upper Al2La": {"crystal": "C15", "surface_cells": 3, "principal_strains_in_the_plane_percent": [1.6, -2.6], "strain_along_the_normal_percent": 0.3, "least_angle_between_its_closest_rows_and_those_of_the_crystal_below_deg": 0}, "atoms_added_to_the_lower_and_the_upper_lead's_perfect_face": [0, 0]}, "resistance": {"by_method": {"r²SCAN": {"specific_resistance_fOhm_m2": 2.76, "conductance_per_fOhm_m2": 0.233, "perfect_crystal's_ballistic_conductance_per_fOhm_m2": {"lower Mo": 1.13, "upper Al2La": 0.459}, "percent_of_channels_reflected": {"lower Mo": 79.4, "upper Al2La": 49.2}, "percent_that_must_reflect_for_want_of_a_channel_at_the_same_wavevector_of_this_cell": {"lower Mo": 60.0, "upper Al2La": 0.0}, "change_in_the_resistance_on_every_other_k_point_percent": 2.8}, "PBEsol": {"specific_resistance_fOhm_m2": 2.54, "conductance_per_fOhm_m2": 0.2497, "perfect_crystal's_ballistic_conductance_per_fOhm_m2": {"lower Mo": 1.18, "upper Al2La": 0.482}, "percent_of_channels_reflected": {"lower Mo": 78.8, "upper Al2La": 48.2}, "percent_that_must_reflect_for_want_of_a_channel_at_the_same_wavevector_of_this_cell": {"lower Mo": 59.0, "upper Al2La": 0.0}, "change_in_the_resistance_on_every_other_k_point_percent": 0.7}, "LAK": {"specific_resistance_fOhm_m2": 2.93, "conductance_per_fOhm_m2": 0.2218, "perfect_crystal's_ballistic_conductance_per_fOhm_m2": {"lower Mo": 1.09, "upper Al2La": 0.447}, "percent_of_channels_reflected": {"lower Mo": 79.7, "upper Al2La": 50.4}, "percent_that_must_reflect_for_want_of_a_channel_at_the_same_wavevector_of_this_cell": {"lower Mo": 59.0, "upper Al2La": 1.0}, "change_in_the_resistance_on_every_other_k_point_percent": 3.9}}, "range_across_methods_as_percent_of_their_mean": 14.2, "what_it_adds_to_a_via_of_10_by_10_nm_in_r²SCAN_ohm": 27.6, "specific_resistance_if_the_join_scattered_every_electron_at_random_from_r²SCAN's_leads_fOhm_m2": 1.53}, "adhesion": {"lower Mo | upper Al2La": {"work_of_adhesion_J_m2": {"r²SCAN": 3.69, "PBEsol": 3.8, "RPBE": 3.16}, "work_functions_of_the_parted_faces_in_r²SCAN_eV": {"lower half": 4.5, "upper half": 4.51}}}, "with_copper_for_comparison": {"Cu(111) | Mo(110)": {"specific_resistance_fOhm_m2": {"r²SCAN": 1.46, "PBEsol": 1.39, "LAK": 1.53}, "work_of_adhesion_J_m2": {"r²SCAN": 3.58, "PBEsol": 3.82, "RPBE": 2.85}}, "Cu(111) | Al3-terminated Al2La(111)": {"specific_resistance_fOhm_m2": {"r²SCAN": 1.91, "PBEsol": 1.71, "LAK": 2.1}, "work_of_adhesion_J_m2": {"r²SCAN": 2.51, "PBEsol": 2.65, "RPBE": 1.97}}}, "bonds_and_charges_in_r²SCAN": {"lower Mo | upper Al2La": {"spacing_of_the_two_first_layers_A": 2.13, "their_ranges_of_heights_A": [0.18, 0.16], "pairs_of_the_two_materials": {"Mo-Al": {"shortest_A": 2.59, "within_3.19_A": {"per_nm2": 32.9, "mean_A": 2.77}}, "Mo-La": {"shortest_A": 3.73}}, "atoms_at_the_interface": {"lower Mo": {"Mo": {"atoms": 12}}, "upper Al2La": {"Al": {"atoms": 9}}}}, "the leads' deeper relaxed planes": {"lower Mo": {"Mo": {"atoms": 24}}, "upper Al2La": {"La": {"atoms": 6}, "Al": {"atoms": 12}}}}, "structure": {"about": "The relaxed slab. Its first 24 atoms and its next 18 are perfect crystal, which the lower and the upper lead continue.", "cell_A": [[5.6045, 0.0, 0.0], [-2.8022, 15.1895, 0.0], [0.0, 0.0, 35.0]], "atoms_A": [["Mo", 3.736, 5.063, 8.716], ["Mo", 2.802, 7.595, 8.716], ["Mo", 1.868, 10.126, 8.716], ["Mo", 0.934, 12.658, 8.716], ["Mo", 2.802, 0.0, 8.716], ["Mo", 1.868, 2.532, 8.716], ["Mo", 0.934, 5.063, 8.716], ["Mo", 0.0, 7.595, 8.716], ["Mo", -0.934, 10.126, 8.716], ["Mo", -1.868, 12.658, 8.716], ["Mo", 0.0, 0.0, 8.716], ["Mo", 4.67, 2.532, 8.716], ["Mo", -0.934, 6.329, 6.5], ["Mo", 3.736, 8.861, 6.5], ["Mo", 2.802, 11.392, 6.5], ["Mo", 1.868, 13.924, 6.5], ["Mo", 3.736, 1.266, 6.5], ["Mo", 2.802, 3.797, 6.5], ["Mo", 1.868, 6.329, 6.5], ["Mo", 0.934, 8.861, 6.5], ["Mo", 0.0, 11.392, 6.5], ["Mo", -0.934, 13.924, 6.5], ["Mo", 0.934, 1.266, 6.5], ["Mo", 0.0, 3.797, 6.5], ["La", 2.204, 13.493, 23.872], ["La", -0.598, 8.43, 23.872], ["La", 2.204, 3.367, 23.872], ["Al", 2.204, 10.135, 24.455], ["Al", -0.598, 5.071, 24.455], ["Al", 2.204, 0.008, 24.455], ["La", -0.598, 11.839, 25.037], ["La", 2.204, 6.776, 25.037], ["La", 5.006, 1.713, 25.037], ["Al", 0.803, 9.304, 26.81], ["Al", 3.605, 4.241, 26.81], ["Al", -2.0, 14.367, 26.81], ["Al", 3.605, 9.304, 26.81], ["Al", 0.803, 4.241, 26.81], ["Al", 0.803, 14.367, 26.81], ["Al", 2.204, 11.836, 26.81], ["Al", -0.598, 6.772, 26.81], ["Al", 2.204, 1.709, 26.81], ["Mo", 0.926, 1.243, 15.307], ["Mo", 0.005, 3.835, 15.446], ["Mo", -0.912, 6.311, 15.386], ["Mo", 3.725, 8.887, 15.268], ["Mo", 2.779, 11.363, 15.366], ["Mo", 1.853, 13.902, 15.27], ["Mo", 3.709, 1.222, 15.321], ["Mo", 2.82, 3.797, 15.34], ["Mo", 1.898, 6.378, 15.32], ["Mo", 0.959, 8.907, 15.343], ["Mo", -0.02, 11.4, 15.281], ["Mo", -0.935, 13.947, 15.379], ["Mo", 1.86, 2.542, 13.157], ["Mo", 0.921, 5.06, 13.162], ["Mo", 0.0, 7.596, 13.162], ["Mo", -0.939, 10.13, 13.125], ["Mo", -1.873, 12.66, 13.146], ["Mo", 0.004, -0.005, 13.133], ["Mo", 4.671, 2.53, 13.163], ["Mo", 3.747, 5.057, 13.167], ["Mo", 2.802, 7.594, 13.137], ["Mo", 1.864, 10.134, 13.124], ["Mo", 0.929, 12.663, 13.131], ["Mo", 2.793, -0.003, 13.131], ["Mo", 2.804, 3.799, 10.947], ["Mo", 1.866, 6.325, 10.943], ["Mo", 0.936, 8.858, 10.933], ["Mo", -0.005, 11.394, 10.926], ["Mo", -0.935, 13.928, 10.932], ["Mo", 0.93, 1.274, 10.935], ["Mo", 0.0, 3.799, 10.944], ["Mo", -0.935, 6.326, 10.939], ["Mo", 3.74, 8.854, 10.93], ["Mo", 2.798, 11.392, 10.932], ["Mo", 1.869, 13.927, 10.929], ["Mo", 3.733, 1.272, 10.94], ["Al", 0.873, 12.646, 17.41], ["Al", 3.304, 7.487, 17.461], ["Al", 1.188, 2.566, 17.556], ["Al", -1.961, 12.684, 17.474], ["Al", 0.456, 7.463, 17.486], ["Al", 3.982, 2.613, 17.486], ["Al", 5.302, 0.099, 17.409], ["Al", -0.756, 10.02, 17.401], ["Al", 1.945, 5.059, 17.546], ["La", 2.445, 0.013, 18.847], ["La", 2.076, 10.086, 18.835], ["La", -0.74, 5.037, 19.132], ["Al", -0.613, 11.794, 19.711], ["Al", 2.056, 6.732, 19.773], ["Al", 5.186, 1.662, 19.776], ["La", 2.239, 13.499, 20.364], ["La", -0.705, 8.436, 20.38], ["La", 2.261, 3.392, 20.449], ["Al", -2.028, 10.971, 22.065], ["Al", 0.755, 5.901, 22.102], ["Al", 3.66, 0.823, 22.079], ["Al", 0.782, 10.96, 22.051], ["Al", 3.568, 5.934, 22.128], ["Al", 0.865, 0.819, 22.086], ["Al", -0.578, 13.503, 22.07], ["Al", 2.148, 8.456, 22.094], ["Al", -0.559, 3.363, 22.115]]}, "run_times": ["r²SCAN relaxation of a bulk crystal, in our DFT code (1 atoms): 4 s on 8 vCPUs (AMD EPYC).", "r²SCAN relaxation of a bulk crystal, in our DFT code (6 atoms): 5 s on 16 vCPUs (AMD EPYC).", "r²SCAN relaxation of the bulk crystals on their common plane lattice, in our DFT code (6 atoms): 48 s on 16 vCPUs (AMD EPYC).", "search for the stack's forms with the learned potentials PET-MAD-XS and PET-MAD, 2 runs (105 atoms): 389 to 786 s each on 16 vCPUs (AMD EPYC, Intel Xeon).", "r²SCAN relaxation of the stack, in our DFT code, 2 runs (105 atoms): 310 to 1,154 s each on 16 vCPUs (AMD EPYC, Intel Xeon).", "r²SCAN single point, in our DFT code, in which at least one calculation stopped for want of memory: 942 s on 16 vCPUs (AMD EPYC).", "r²SCAN single point, in our DFT code (105 atoms): 80 s on one H100.", "r²SCAN relaxation of one of the parted halves, in our DFT code, 2 runs (45 to 60 atoms): 58 to 138 s each on 16 vCPUs (Intel Xeon).", "r²SCAN single point, in our DFT code, 2 runs (45 to 60 atoms): 1,372 to 3,436 s each on 16 vCPUs (Intel Xeon).", "PBEsol relaxation of a bulk crystal, in our DFT code (1 atoms): 6 s on 8 vCPUs (AMD EPYC).", "PBEsol relaxation of a bulk crystal, in our DFT code (6 atoms): 12 s on 16 vCPUs (AMD EPYC 9755).", "PBEsol single point, in our DFT code, 3 runs (45 to 105 atoms): 183 to 1,965 s each on 16 vCPUs (AMD EPYC, Intel Xeon).", "RPBE relaxation of a bulk crystal, in our DFT code (1 atoms): 6 s on 8 vCPUs (AMD EPYC).", "RPBE relaxation of a bulk crystal, in our DFT code (6 atoms): 20 s on 16 vCPUs (Intel Xeon).", "RPBE single point, in our DFT code, 3 runs (45 to 105 atoms): 193 to 1,668 s each on 16 vCPUs (AMD EPYC, Intel Xeon).", "r²SCAN transmission in our DFT code (210 atoms): 141 s on one H100.", "PBEsol transmission in our DFT code (210 atoms): 124 s on one H100.", "LAK transmission in our DFT code (210 atoms): 178 s on one H100."]}